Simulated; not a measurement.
{"fragment": "SiI4", "formula": "SiI4", "face": "C54-TiSi₂(111)", "about": "Part of a network of reactions for the thermal atomic layer deposition of TiSi2 on itself. The slab was cut from the crystal at rev-vdW-DF2's lattice (a = 4.805, b = 8.267, c = 8.541 Å), and is 6.9 Å thick, with its lowest 42% of atoms held and Si outermost. In rev-vdW-DF2 it had the lowest surface energy of 26 endings of 9 low-index faces that aren't polar, each in its smallest cell, at chemical potentials midway between those of the film's equilibria with its two neighbouring solids. In rev-vdW-DF2's tests of this slab with Cl, CO and an adatom, a finer k-mesh than the energies' moved an energy of adsorption by up to 0.01 eV (1.1%), a wider cell (where the site was the same) by 0.006 eV (0.5%), and more held layers by 0.04 eV (3.5%), where the percentages are of those energies' mean size. The film is taken to be this form of the crystal, though it may grow in another, or be amorphous.", "method": "Plane-wave PAW DFT. rev-vdW-DF2 made the structures and vibrations, from starts that learned potentials proposed, and r²SCAN+rVV10, optB88-vdW and RPBE are single points on those structures. optB88-vdW is close kin to rev-vdW-DF2, so their agreement shows little, and RPBE has no dispersion, so it binds large fragments too weakly. A star marks what is adsorbed. Each fragment is alone in its cell on a clean face, where a film that grows is crowded and rough. Energies are electronic, with no zero-point energy unless they say so. The slab is Ti24Si48, with its lowest 30 atoms held, in a cell of 1.36 nm² by 27.5 Å, with a dipole correction. Its k-mesh is 2×2 shifted for structures and 3×3 for energies, which are extrapolated from a Gaussian smearing of 0.2 eV. Each energy had a search for lower electronic states. rev-vdW-DF2's also tested for a magnet, and the other methods have spin only where it found one. Free molecules and solids were relaxed in rev-vdW-DF2 too, in cells and meshes of their own, and each method has one cutoff for them and the slab. Atoms count as bonded within 1.22 times the sum of their covalent radii plus 0.1 Å, and hollows of different stacking aren't told apart. Wavenumbers are with the slab held still, so by the reduced mass the stretch of a bond to one of its atoms is too low, by up to about half where that atom is much the lighter.", "search": "The learned potential PET-MAD relaxed 112 starts, which were made by bringing the free molecule down onto the face, so a form that lies behind a barrier isn't among them. It then tried 96 changes to the lowest. Another learned potential relaxed 144 more starts. DFT relaxed 5 of the proposed structures.", "known_errors": ["Against 9 binding energies of H, O and small molecules on Ru, Rh and Ir, derived from measurements, the mean absolute error was 0.33 eV (29% of the mean size) in rev-vdW-DF2, 0.49 (43%) in r²SCAN+rVV10, 0.33 (29%) in optB88-vdW and 0.29 (25%) in RPBE. In rev-vdW-DF2, all of them were too strong. RPBE's error is mostly that of NH₃ and two alkanes, which it binds too weakly or not at all. In rev-vdW-DF2, 7 differences between them of over 0.2 eV (0.61 on average) were 25% off, and 100% had the right sign. So rev-vdW-DF2 missed our pass mark (0.2 eV and 25%, with differences under 50% off and 85% right in sign). Trends between faces are barely tested. No measured case had a halogen, a precursor or a large ligand, or was on Mo or a compound.", "A random 75 early fragments were searched again, about three times as hard and from another seed. In rev-vdW-DF2 that found a state over 0.1 eV lower (3% of a mean formation energy) in 6 of them, by at most 0.8 eV. The larger ones among them had had about 50 to 65 starts on PET-MAD, where later ones have 112."], "adsorption_energy_eV": {"reaction": "SiI4(g) → SiI4*", "rev-vdW-DF2": -0.8, "r²SCAN+rVV10": -0.73, "optB88-vdW": -0.88, "RPBE": 0.36, "range": "1.24 eV, 179% of their mean size (0.15 eV without RPBE)", "signs": "differ, but only by RPBE's"}, "formation_energy_eV": {"reaction": "4 HI(g) + SiH4(g) → SiI4* + 4 H2(g)", "rev-vdW-DF2": -3.46, "r²SCAN+rVV10": -3.49, "optB88-vdW": -3.62, "RPBE": -1.96, "range": "1.66 eV, 53% of their mean size (0.16 eV without RPBE)", "signs": "agree"}, "desorption": {"about": "Whole, by detailed balance with an ideal gas, assuming that every collision sticks with no barrier, on 15 sites a nm². It may react sooner. The adsorbate's atoms vibrate harmonically on a rigid slab, with imaginary modes and those under 50 cm⁻¹ raised to that, which understates the entropy of what is loosely bound.", "°C": [200, 300, 400], "rev-vdW-DF2_zero_point_change_on_adsorbing_eV": 0.01, "free_energy_of_adsorption_at_10_Pa_eV": {"rev-vdW-DF2": [0.53, 0.79, 1.05], "r²SCAN+rVV10": [0.59, 0.85, 1.11], "optB88-vdW": [0.44, 0.7, 0.96]}, "log10_rate_constant_per_s": {"rev-vdW-DF2": [9.2, 10.4, 11.3], "r²SCAN+rVV10": [9.8, 11.0, 11.8], "optB88-vdW": [8.3, 9.7, 10.7], "range": [1.5, 1.3, 1.1]}, "unbound_at_this_structure_or_too_weakly_bound_for_a_rate_in": ["RPBE"]}, "in_rev-vdW-DF2": {"bonded": "I to 1 Ti", "bonds_to_the_slab_Å": {"I4–Ti(s)": [3.04]}, "own_bonds_Å": {"I1–Si2": 2.47, "Si2–I3": 2.47, "Si2–I4": 2.58, "Si2–I5": 2.47}, "bader_charge_e": -0.13, "bader_charges_e": {"I1": -0.39, "Si2": 1.34, "I3": -0.38, "I4": -0.3, "I5": -0.39}, "work_function_eV": {"clean": 4.68, "with_it": 4.51}, "d_band_centre_of_the_bonded_atoms_when_clean_eV": 1.13, "largest_move_of_a_slab_atom_Å": 0.13, "wavenumbers_cm-1": "10 13 15 30 33 35 57 65 76 78 88 124 317 364 380", "poses_and_their_eV_above_it_on_the_structures_mesh": [["I to 1 Ti", 0.0], ["I to 1 Ti", 0.13], ["no bond to the slab", 0.13], ["no bond to the slab", 0.15]], "structure_Å": "I1 0.00 0.00 5.91; Si2 -0.53 0.60 3.57; I3 -2.81 -0.11 2.92; I4 1.15 -0.61 2.03; I5 -0.31 3.03 3.22; Ti(s) 0.42 -0.17 -0.89"}, "run_times": ["a search for a fragment's poses with the learned potential PET-MAD (77 atoms): 484 s on 16 vCPUs (AMD EPYC).", "relaxations with a learned potential, and not DFT (77 atoms): 14 s on one shared H100.", "rev-vdW-DF2 relaxation of a slab, 6 runs (72 to 77 atoms): 25 to 199 s each on 16 vCPUs (AMD EPYC, Intel Xeon).", "rev-vdW-DF2 single point on a slab, with a search for lower electronic states, 3 runs (72 to 77 atoms): 23 to 352 s each on 16 vCPUs (AMD EPYC).", "r²SCAN+rVV10 single point on a slab, with a search for lower electronic states, 2 runs (72 to 77 atoms): 147 to 230 s each on 16 vCPUs (AMD EPYC).", "optB88-vdW single point on a slab, with a search for lower electronic states, 2 runs (72 to 77 atoms): 52 to 62 s each on 16 vCPUs (AMD EPYC).", "RPBE single point on a slab, with a search for lower electronic states, 2 runs (72 to 77 atoms): 43 s each on 16 vCPUs (AMD EPYC).", "rev-vdW-DF2 force constants of an adsorbate by finite differences in the DFT code (77 atoms): 480 s on 16 vCPUs (AMD EPYC)."]}